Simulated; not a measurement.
{"fragment": "SiF2CH3", "formula": "SiCH3F2", "face": "tetragonal MoSi₂(110)", "about": "Part of a network of reactions for the thermal atomic layer deposition of MoSi2 on itself. The slab was cut from the crystal at rev-vdW-DF2's lattice (a = 3.215, c = 7.867 Å), and is 6.8 Å thick, with its lowest 50% of atoms held and Mo and Si outermost. In rev-vdW-DF2 its surface energy is 8% above that of the lowest face that was tried, (112), at chemical potentials midway between those of the film's equilibria with its two neighbouring solids. In rev-vdW-DF2's tests of this slab with Cl, CO and an adatom, a finer k-mesh than the energies' moved an energy of adsorption by up to 0.005 eV (0.2%), a wider cell (where the site was the same) by 0.007 eV (0.3%), and more held layers by 0.04 eV (2.1%), where the percentages are of those energies' mean size. The film is taken to be this form of the crystal, though it may grow in another, or be amorphous.", "method": "Plane-wave PAW DFT. rev-vdW-DF2 made the structures and vibrations, from starts that learned potentials proposed, and r²SCAN+rVV10, optB88-vdW and RPBE are single points on those structures. optB88-vdW is close kin to rev-vdW-DF2, so their agreement shows little, and RPBE has no dispersion, so it binds large fragments too weakly. A star marks what is adsorbed. Each fragment is alone in its cell on a clean face, where a film that grows is crowded and rough. Energies are electronic, with no zero-point energy unless they say so. The slab is Mo28Si56, with its lowest 42 atoms held, in a cell of 1.25 nm² by 25 Å, with a dipole correction. Its k-mesh is 2×2 shifted for structures and 3×3 for energies, which are extrapolated from a Gaussian smearing of 0.2 eV. Each energy had a search for lower electronic states. rev-vdW-DF2's also tested for a magnet, and the other methods have spin only where it found one. Free molecules and solids were relaxed in rev-vdW-DF2 too, in cells and meshes of their own, and each method has one cutoff for them and the slab. Atoms count as bonded within 1.22 times the sum of their covalent radii plus 0.1 Å, and hollows of different stacking aren't told apart. Wavenumbers are with the slab held still, so by the reduced mass the stretch of a bond to one of its atoms is too low, by up to about half where that atom is much the lighter.", "search": "The learned potential PET-MAD relaxed 112 starts, which were made by docking it at random sites. It then tried 64 changes to the lowest. Another learned potential relaxed 144 more starts. DFT relaxed 5 of the proposed structures.", "known_errors": ["Against 9 binding energies of H, O and small molecules on Ru, Rh and Ir, derived from measurements, the mean absolute error was 0.33 eV (29% of the mean size) in rev-vdW-DF2, 0.49 (43%) in r²SCAN+rVV10, 0.33 (29%) in optB88-vdW and 0.29 (25%) in RPBE. In rev-vdW-DF2, all of them were too strong. RPBE's error is mostly that of NH₃ and two alkanes, which it binds too weakly or not at all. In rev-vdW-DF2, 7 differences between them of over 0.2 eV (0.61 on average) were 25% off, and 100% had the right sign. So rev-vdW-DF2 missed our pass mark (0.2 eV and 25%, with differences under 50% off and 85% right in sign). Trends between faces are barely tested. No measured case had a halogen, a precursor or a large ligand, or was on Mo or a compound.", "A random 75 early fragments were searched again, about three times as hard and from another seed. In rev-vdW-DF2 that found a state over 0.1 eV lower (3% of a mean formation energy) in 6 of them, by at most 0.8 eV. The larger ones among them had had about 50 to 65 starts on PET-MAD, where later ones have 112."], "first_starts_that_became_something_else_on_PET-MAD": {"SiFCH3* + F*": 2}, "formation_energy_eV": {"reaction": "CH4(g) + SiH4(g) + 2 HF(g) → SiF2CH3* + 3.5 H2(g)", "rev-vdW-DF2": -3.27, "r²SCAN+rVV10": -3.41, "optB88-vdW": -3.41, "RPBE": -2.35, "range": "1.06 eV, 34% of their mean size (0.14 eV without RPBE)", "signs": "agree"}, "in_rev-vdW-DF2": {"bonded": "Si to 1 Mo", "bonds_to_the_slab_Å": {"Si5–Mo(s)": [2.57]}, "own_bonds_Å": {"C1–H2": 1.1, "C1–H3": 1.1, "C1–H4": 1.1, "C1–Si5": 1.88, "Si5–F6": 1.64, "Si5–F7": 1.64}, "bader_charge_e": -0.3, "bader_charges_e": {"C1": -0.7, "H2": 0.0, "H3": 0.0, "H4": 0.02, "Si5": 2.13, "F6": -0.88, "F7": -0.88}, "work_function_eV": {"clean": 4.45, "with_it": 4.95}, "d_band_centre_of_the_bonded_atoms_when_clean_eV": -0.11, "largest_move_of_a_slab_atom_Å": 0.02, "wavenumbers_cm-1": "21 29 36 141 155 159 170 228 289 354 658 726 739 770 801 1220 1396 1397 2933 3011 3017", "structure_Å": "C1 0.00 0.00 3.58; H2 -0.95 -0.52 3.41; H3 0.82 -0.71 3.38; H4 0.05 0.30 4.64; Si5 0.15 1.50 2.46; F6 -1.01 2.52 3.01; F7 1.53 2.24 2.98; Mo(s) 0.08 1.19 -0.09"}, "run_times": ["a search for a fragment's poses with the learned potential PET-MAD (91 atoms): 481 s on 16 vCPUs (AMD EPYC).", "relaxations with a learned potential, and not DFT (91 atoms): 20 s on one shared H100.", "rev-vdW-DF2 relaxation of a slab, 6 runs (84 to 91 atoms): 23 to 1,112 s each on 16 vCPUs (AMD EPYC, Intel Xeon).", "rev-vdW-DF2 single point on a slab, with a search for lower electronic states, 3 runs (84 to 91 atoms): 23 to 398 s each on 16 vCPUs (AMD EPYC).", "r²SCAN+rVV10 single point on a slab, with a search for lower electronic states, 2 runs (84 to 91 atoms): 89 to 212 s each on 16 vCPUs (AMD EPYC, Intel Xeon).", "optB88-vdW single point on a slab, with a search for lower electronic states, 2 runs (84 to 91 atoms): 34 to 62 s each on 16 vCPUs (AMD EPYC).", "RPBE single point on a slab, with a search for lower electronic states, 2 runs (84 to 91 atoms): 35 to 37 s each on 16 vCPUs (AMD EPYC).", "rev-vdW-DF2 force constants of an adsorbate by finite differences in the DFT code, 2 runs (91 atoms): 391 to 583 s each on 16 vCPUs (AMD EPYC, Intel Xeon)."]}